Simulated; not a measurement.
{"material": "amorphous SiO₂/largely crystalline HfO₂ with an oxide layer of 50% Ba and 50% Yb", "family": "dipole layers between amorphous silica and largely crystalline hafnia", "design": {"dopant": "Ba", "codopant": "Yb", "share": 50}, "added_cations_1e14_per_cm2": {"Ba": 3.63, "Yb": 3.63}, "method": "Learned potentials made this structure. NEP89 quenched the two films, and PET-MAD relaxed them, and then, with every mass set to 25 u, melted the middle of the stack at 5000 K, held it at 3200 K for 4.5 ps, cooled it to 1400 K in 9 ps and then to 100 K, and relaxed it. r²SCAN in VASP at 420 eV (PAW, Γ point, dipole correction) then relaxed it for up to 12 steps, towards 0.12 eV/Å. Atoms tagged 0 stayed where the potentials put them, and those tagged 2 moved as one body. A threshold shift is the vacuum step of a blank, which is the same stack with a layer of HfO₂, less this stack's. The learned potential is poor for open 4f shells, so it melted Lu in place of Yb, and only the DFT relaxation tells the two apart. There Yb is trivalent, with its 4f electrons held in the core, so their levels are left out of the gap. Our DFT code has no PAW file of Eu, Gd or Yb with 4f in the core, so VASP calculated these cells. The undoped ones are our DFT code's.", "check_against_measurements": "This method missed its check: for six elements, differences between mean shifts were 0.32 V off, where 0.25 was allowed and predicting no change gives 0.44. That supports a large change's direction, and not its size. The other quantities are unchecked. No measured shift was compared for Ba. No measured shift was compared for Yb.", "limits": "There is no silicon channel, gate metal or fixed charge, and the layer was put at the interface by hand. The potentials have no explicit long-range electrostatics. PET-MAD's energies favour large dipoles more than r²SCAN's do, so it probably exaggerates differences between layers. The slab's free faces can set its gap. The melt's height is fixed by an assumed volume for each oxide, which the added thickness mostly repeats.", "note": "This is one small glass. Its step scatters from glass to glass by 0.6 to 1.2 V, depending on the layer, so only the mean of many is a prediction. A state's shares are of its weight inside VASP's PAW spheres, and another division would give other shares.", "zero_of_the_shifts": "The blank only adds HfO₂ to HfO₂, which should shift nothing, yet its vacuum step lies 0.26 ± 0.05 V from that of the stack with no layer, for an unknown cause. So the zero of these shifts is unsure by about that much, and those from the blank were mostly more negative than the measured ones.", "threshold_shift_of_all_cells_V": {"mean": -0.922, "standard_error": 0.08, "cells": 127, "mean_from_the_stack_with_no_layer": -0.654}, "r2SCAN": {"vacuum_step_hafnia_less_silica_eV": 0.236, "slab_gap_eV": 3.571, "highest_filled_state_shares": {"O": 0.94, "Si": 0.0, "Hf": 0.06, "Yb": 0.0, "Ba": 0.0}, "lowest_empty_state_shares": {"O": 0.52, "Si": 0.36, "Hf": 0.02, "Yb": 0.08, "Ba": 0.02}, "threshold_shift_V": -2.094, "largest_force_left_eV_per_angstrom": 0.092, "dopants": {"Ba": {"effective_coordination_number": 4.97, "oxygen_bond_angstrom": 2.681, "share_of_its_oxygens_on_Si": 0.38, "share_of_its_oxygens_on_Hf": 0.62}, "Yb": {"effective_coordination_number": 4.93, "oxygen_bond_angstrom": 2.198, "share_of_its_oxygens_on_Si": 0.47, "share_of_its_oxygens_on_Hf": 0.58}}, "Si_O_Si_bridges": 43, "oxygens_on_one_Si": 10, "O_O_bonds": 0}, "structure_from_the_learned_potentials": {"cell_angstrom": [10.5, 10.5, 30.0], "elements": "O O Si O Si O O O O O Si Si O O O O O O O Si O O Si O O O O O Si O O O O Si O Si O Si O O Si O O O Si O O O Si O Si Si Si Si Si O O O O O O O O O Si Si Si Si O Si O Si Hf O O O Hf Hf O O O O O O Hf Hf O O O O O O O O O O O O O O O Hf Hf O O Hf Hf O O Hf Hf O O O Hf O O Hf Hf Hf O Hf O O O O O Hf O O Hf Hf O Hf O O O O Hf Hf O O Hf Hf O O Yb O Yb O Ba O Yb O Ba O O O Ba O Ba Yb", "tags": "000100110111100000111011001101010000010101100100101111111100111110000000112212212121222121111221222222112111122221221122112121122211211112121112111111111111111111", "positions_angstrom": [[3.497, 2.172, 6.593], [4.709, 10.22, 8.92], [0.591, 2.062, 8.955], [7.608, 2.685, 9.685], [2.102, 1.363, 6.604], [1.678, 7.81, 5.496], [0.557, 2.814, 10.525], [5.635, 3.369, 11.146], [9.574, 1.588, 8.612], [8.486, 0.528, 10.912], [6.744, 3.994, 10.09], [8.849, 7.956, 16.448], [7.263, 2.02, 12.756], [1.025, 2.388, 5.938], [9.637, 4.157, 6.686], [4.038, 8.484, 6.148], [7.383, 0.137, 8.562], [5.687, 0.768, 6.753], [5.461, 7.404, 10.737], [3.116, 5.165, 12.196], [10.23, 5.688, 10.428], [10.448, 8.305, 9.228], [4.724, 1.005, 9.94], [9.938, 6.737, 16.406], [1.365, 6.654, 7.876], [8.922, 6.267, 8.307], [8.243, 7.528, 10.549], [2.486, 7.866, 10.149], [2.509, 8.99, 6.254], [7.192, 9.881, 13.028], [2.26, 10.498, 5.728], [3.425, 1.275, 10.874], [4.19, 7.248, 8.524], [8.236, 1.189, 9.43], [9.948, 6.637, 5.961], [6.011, 10.142, 7.895], [7.526, 5.428, 6.267], [3.97, 7.054, 10.084], [5.747, 3.474, 6.668], [7.275, 5.212, 11.016], [4.978, 2.168, 7.208], [9.566, 5.461, 18.736], [1.459, 5.06, 12.106], [4.911, 2.234, 8.851], [9.001, 5.64, 6.815], [3.247, 9.401, 16.343], [5.216, 6.1, 6.628], [1.629, 1.094, 8.152], [0.202, 4.299, 11.275], [0.963, 3.523, 8.315], [6.93, 6.8, 11.265], [9.484, 6.939, 9.646], [5.819, 2.897, 12.704], [3.304, 1.956, 12.374], [7.175, 9.414, 14.617], [3.618, 5.596, 10.688], [6.975, 6.965, 12.85], [4.768, 1.71, 13.108], [6.573, 4.87, 8.721], [2.074, 9.091, 7.806], [8.26, 2.794, 16.223], [5.936, 0.609, 10.965], [9.612, 4.01, 12.421], [2.131, 1.341, 13.234], [7.233, 0.57, 11.949], [6.244, 4.941, 7.114], [4.938, 7.596, 7.156], [1.471, 7.997, 8.802], [6.199, 8.6, 7.428], [1.042, 6.544, 6.277], [1.518, 5.007, 5.993], [0.704, 3.779, 6.713], [7.69, 6.567, 19.254], [8.305, 2.837, 20.212], [6.273, 6.544, 22.689], [9.773, 4.021, 22.499], [6.632, 3.794, 20.403], [8.022, 5.428, 22.981], [8.018, 9.308, 24.435], [8.266, 8.211, 14.894], [6.272, 4.019, 22.498], [7.867, 5.416, 20.912], [2.772, 6.543, 22.691], [3.297, 4.465, 18.626], [4.522, 5.429, 22.981], [1.021, 0.181, 22.967], [8.025, 6.869, 24.501], [7.844, 5.288, 15.309], [9.771, 1.3, 22.681], [2.92, 2.581, 16.183], [1.035, 8.933, 18.973], [1.912, 6.624, 17.898], [6.664, 4.861, 18.674], [4.52, 9.308, 24.439], [4.522, 6.868, 24.504], [7.612, 7.597, 17.406], [6.269, 9.272, 22.486], [4.52, 4.055, 24.45], [9.772, 6.546, 22.679], [4.52, 1.613, 24.496], [9.772, 9.275, 22.484], [6.273, 8.018, 24.072], [9.055, 0.922, 16.762], [4.372, 10.349, 20.82], [2.772, 9.269, 22.485], [4.967, 8.784, 17.097], [10.133, 3.682, 19.973], [1.422, 2.736, 20.172], [4.928, 2.674, 19.985], [1.021, 5.429, 22.98], [9.772, 8.016, 24.066], [1.023, 4.055, 24.452], [1.021, 1.612, 24.498], [4.441, 5.321, 20.782], [2.772, 8.018, 24.072], [2.771, 1.296, 22.68], [10.396, 4.173, 15.139], [2.662, 9.19, 20.373], [9.772, 2.762, 24.079], [6.271, 2.761, 24.078], [0.228, 1.196, 15.84], [0.614, 6.81, 19.418], [8.02, 4.054, 24.454], [7.553, 0.162, 15.546], [2.77, 4.019, 22.496], [3.917, 8.604, 18.862], [6.051, 10.11, 18.192], [4.52, 0.18, 22.966], [1.017, 6.868, 24.502], [6.271, 1.296, 22.683], [9.36, 4.574, 16.795], [3.243, 3.642, 20.423], [8.021, 1.613, 24.5], [9.808, 9.808, 20.125], [9.604, 0.6, 18.648], [2.423, 7.238, 20.373], [1.089, 10.474, 20.88], [1.02, 9.307, 24.438], [3.782, 6.406, 18.922], [8.021, 0.182, 22.966], [7.925, 10.326, 20.769], [9.325, 7.855, 19.792], [6.126, 9.634, 20.128], [2.772, 2.762, 24.076], [4.787, 6.763, 17.133], [3.37, 3.571, 12.422], [1.417, 2.597, 14.881], [6.118, 4.032, 13.793], [6.028, 6.206, 14.497], [1.376, 8.035, 14.554], [1.766, 1.315, 18.064], [3.864, 6.053, 13.306], [8.368, 3.566, 14.143], [9.738, 9.274, 16.74], [10.11, 6.622, 13.654], [5.754, 8.672, 15.02], [10.29, 3.206, 17.975], [6.211, 7.693, 19.899], [5.143, 3.185, 17.106], [0.805, 5.274, 20.733], [3.248, 9.166, 13.689], [1.346, 8.3, 16.6]]}, "structure_after_r2SCAN": {"cell_angstrom": [10.5, 10.5, 30.0], "elements": "O O Si O Si O O O O O Si Si O O O O O O O Si O O Si O O O O O Si O O O O Si O Si O Si O O Si O O O Si O O O Si O Si Si Si Si Si O O O O O O O O O Si Si Si Si O Si O Si Hf O O O Hf Hf O O O O O O Hf Hf O O O O O O O O O O O O O O O Hf Hf O O Hf Hf O O Hf Hf O O O Hf O O Hf Hf Hf O Hf O O O O O Hf O O Hf Hf O Hf O O O O Hf Hf O O Hf Hf O O Yb O Yb O Ba O Yb O Ba O O O Ba O Ba Yb", "tags": "000100110111100000111011001101010000010101100100101111111100111110000000112212212121222121111221222222112111122221221122112121122211211112121112111111111111111111", "positions_angstrom": [[3.497, 2.172, 6.593], [4.709, 10.22, 8.92], [0.591, 2.062, 8.955], [7.598, 2.685, 9.649], [2.102, 1.363, 6.604], [1.678, 7.81, 5.496], [0.581, 2.775, 10.501], [5.599, 3.355, 11.109], [9.574, 1.588, 8.612], [8.498, 0.565, 10.912], [6.731, 3.978, 10.087], [8.796, 8.036, 16.188], [7.158, 2.017, 12.732], [1.025, 2.388, 5.938], [9.637, 4.157, 6.686], [4.038, 8.484, 6.148], [7.383, 0.137, 8.562], [5.687, 0.768, 6.753], [5.43, 7.338, 10.725], [3.068, 5.112, 12.145], [10.258, 5.686, 10.406], [10.448, 8.305, 9.228], [4.696, 1.009, 9.916], [9.862, 6.806, 16.217], [1.365, 6.654, 7.876], [8.922, 6.267, 8.307], [8.226, 7.487, 10.573], [2.482, 7.856, 10.145], [2.509, 8.99, 6.254], [7.108, 9.817, 12.828], [2.26, 10.498, 5.728], [3.363, 1.237, 10.796], [4.19, 7.248, 8.524], [8.236, 1.189, 9.43], [9.948, 6.637, 5.961], [6.011, 10.142, 7.895], [7.526, 5.428, 6.267], [3.948, 7.007, 10.074], [5.747, 3.474, 6.668], [7.273, 5.182, 11.015], [4.978, 2.168, 7.208], [9.412, 5.547, 18.472], [1.418, 4.935, 12.118], [4.911, 2.234, 8.851], [9.001, 5.64, 6.815], [3.194, 9.473, 15.976], [5.216, 6.1, 6.628], [1.629, 1.094, 8.152], [0.166, 4.253, 11.23], [0.963, 3.523, 8.315], [6.898, 6.76, 11.297], [9.474, 6.936, 9.656], [5.678, 2.867, 12.68], [3.213, 1.909, 12.296], [7.093, 9.377, 14.404], [3.534, 5.541, 10.619], [6.868, 6.887, 12.868], [4.668, 1.615, 13.028], [6.573, 4.87, 8.721], [2.074, 9.091, 7.806], [8.122, 2.805, 16.027], [5.926, 0.646, 10.894], [9.521, 3.937, 12.291], [1.977, 1.334, 13.068], [7.199, 0.596, 11.891], [6.244, 4.941, 7.114], [4.938, 7.596, 7.156], [1.471, 7.997, 8.802], [6.199, 8.6, 7.428], [1.042, 6.544, 6.277], [1.518, 5.007, 5.993], [0.704, 3.779, 6.713], [7.55, 6.686, 18.905], [8.12, 2.974, 19.861], [6.133, 6.679, 22.29], [9.633, 4.156, 22.101], [6.462, 3.938, 20.029], [7.883, 5.563, 22.583], [7.879, 9.443, 24.036], [8.251, 8.248, 14.632], [6.133, 4.154, 22.099], [7.707, 5.546, 20.542], [2.633, 6.678, 22.292], [3.151, 4.526, 18.252], [4.382, 5.564, 22.582], [0.881, 0.316, 22.568], [7.886, 7.004, 24.103], [7.688, 5.317, 15.219], [9.632, 1.435, 22.282], [2.787, 2.622, 15.889], [0.91, 8.995, 18.614], [1.809, 6.69, 17.514], [6.54, 4.988, 18.29], [4.38, 9.444, 24.04], [4.383, 7.003, 24.106], [7.502, 7.766, 17.099], [6.13, 9.407, 22.087], [4.381, 4.19, 24.052], [9.633, 6.681, 22.281], [4.38, 1.748, 24.097], [9.633, 9.41, 22.085], [6.133, 8.153, 23.673], [8.928, 0.938, 16.479], [4.224, 10.432, 20.427], [2.633, 9.404, 22.086], [4.872, 8.88, 16.812], [9.969, 3.821, 19.755], [1.26, 2.888, 19.922], [4.775, 2.788, 19.649], [0.882, 5.564, 22.581], [9.633, 8.151, 23.668], [0.883, 4.19, 24.053], [0.882, 1.747, 24.099], [4.32, 5.43, 20.379], [2.633, 8.153, 23.674], [2.632, 1.43, 22.281], [10.221, 4.25, 14.944], [2.537, 9.245, 20.003], [9.633, 2.897, 23.681], [6.132, 2.896, 23.679], [0.078, 1.311, 15.569], [0.489, 6.895, 19.019], [7.881, 4.19, 24.055], [7.418, 0.153, 15.313], [2.631, 4.154, 22.098], [3.771, 8.634, 18.472], [5.849, 10.303, 17.87], [4.381, 0.314, 22.567], [0.878, 7.002, 24.103], [6.132, 1.431, 22.285], [9.211, 4.609, 16.618], [3.093, 3.766, 20.064], [7.882, 1.748, 24.101], [9.684, 9.86, 19.808], [9.472, 0.654, 18.34], [2.299, 7.299, 19.966], [0.972, 10.561, 20.488], [0.881, 9.442, 24.039], [3.643, 6.457, 18.503], [7.882, 0.317, 22.568], [7.813, 10.45, 20.406], [9.206, 7.936, 19.435], [6.015, 9.788, 19.804], [2.632, 2.896, 23.677], [4.72, 6.819, 16.723], [3.388, 3.523, 12.351], [1.26, 2.71, 14.621], [5.928, 3.984, 13.792], [5.836, 6.225, 14.578], [1.281, 8.09, 14.266], [1.568, 1.456, 17.839], [3.781, 6.038, 13.231], [8.21, 3.631, 14.023], [9.691, 9.36, 16.426], [10.025, 6.621, 13.486], [5.677, 8.643, 14.789], [10.177, 3.293, 17.771], [6.105, 7.87, 19.493], [5.051, 3.024, 16.814], [0.677, 5.417, 20.39], [3.202, 9.133, 13.404], [1.286, 8.418, 16.302]]}, "run_times": ["melt and quench of 2 cells with the learned potential PET-MAD, 64 runs (162 atoms): 2,030 to 5,521 s each on 4 vCPUs (AMD EPYC, Intel Xeon).", "r²SCAN relaxation in VASP, 128 runs (162 atoms): 865 to 6,816 s each on 16 vCPUs (AMD EPYC, Intel Xeon).", "HSE06 single point in VASP, 4 runs (162 atoms): 1,138 to 2,024 s each on 16 vCPUs (AMD EPYC, Intel Xeon)."]}